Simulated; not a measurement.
{"formula": "Nb5MoRu2", "space_group": "I4/mmm", "property": "Mössbauer parameters", "of": {"nucleus": "99Ru"}, "method": {"name": "r²SCAN", "program": "dft", "known_error": "In our tests its isomer shifts missed 11 measured ones by 0.06 mm/s on average, of a range of 1.9."}, "notes": ["The parameters are for atoms at rest. Velocities are for the γ ray of 89.4 keV. The coupling is eQVzz, for the excited level's tabulated quadrupole moment Q of +231 mb (Stone, IAEA, INDC(NDS)-0833, 2021).", "The isomer shift is against Ru metal, from the density at the nucleus by a straight line that is fitted to the measured shifts of 11 sites. Four of those are complex ions, which we calculated in salts of our own choice. We haven't compared this nucleus's calculated couplings with measured ones."], "values": {"sites": {"Ru": {"isomer_shift_mm_per_s": 0.06, "quadrupole_coupling_mm_per_s": 0.6, "Vzz_1e21_V_per_m2": 7.7, "asymmetry": 0.36, "Vzz_axis": "along c"}}}, "structure": {"cell": {"a": 6.415, "c": 6.39}, "sites": [["Nb", "2a", 0, 0, 0], ["Nb", "8f", 0.25, 0.25, 0.25], ["Mo", "2b", 0, 0, 0.5], ["Ru", "4c", 0, 0.5, 0]], "relaxed_in": "r²SCAN", "starting_structure": "a calculated one from the Alexandria database"}, "ground_state": {"method": "r²SCAN", "program": "dft", "energy_above_hull_meV_per_atom": 3, "magnetic_order": "none"}, "notes_on_the_results": {"notes": ["By Löwdin's projections, Ru's d orbitals hold 7.26 electrons, and dxy + dx²−y² − (dxz + dyz)/2 − dz² is +0.06, with z along the axis of Vzz. These counts move charge from anions to cations, so they compare only between sites with like neighbours, and to about 0.03 electron. A positive imbalance makes Vzz more positive, but uneven p orbitals, which aren't counted, often outweigh it."]}, "run_times": {"this_property": ["r²SCAN single point with electric field gradients (8 atoms, 2,916 k-points): 11 s on 16 vCPUs (AMD EPYC).", "r²SCAN single point with electric field gradients (8 atoms, 1,372 k-points): 21 s on 4 vCPUs (AMD EPYC).", "r²SCAN single point (8 atoms, 9×9×9 k-mesh): 17 s on 4 vCPUs (AMD EPYC).", "Together these used 5.5 vCPU-minutes."]}}